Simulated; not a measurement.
{"formula": "C15H16O2S2", "space_group": "P-1", "property": "spin–orbit splittings at the band edges", "method": {"name": "r²SCAN with spin–orbit coupling", "program": "dft", "known_error": "In our tests on 11 semiconductors with no atom heavier than tellurium, r²SCAN's split-off energies were typically 5% under the measured ones (in Carrier and Wei, arXiv:cond-mat/0403409), while its gaps are usually too narrow, and its spin splittings have had only one test against measurement (Sakano et al., arXiv:1205.3005)."}, "notes": ["The bands, and so the gap, were made self-consistent with spin–orbit coupling, with no atom moved.", "The crystal has an inversion, which with time reversal keeps every level twofold, so no band's spins are split.", "Coordinates of k are in the reciprocal axes of the conventional cell.", "The remaining notes are on the crystal's structure and ground state.", "In a crystal of molecules, the gap in r²SCAN+rVV10 was typically 35 to 45% narrower than by G₀W₀ in our tests."], "structure": {"cell": {"a": 7.431, "b": 9.65, "c": 10.456, "alpha": 72.91, "beta": 70.11, "gamma": 74.57}, "sites": [["C", "2i", -0.012, 0.326, 0.0911], ["C", "2i", 0.247, 0.0804, 0.4115], ["C", "2i", 0.2438, 0.3979, 0.4702], ["C", "2i", 0.2455, 0.4893, 0.5474], ["C", "2i", 0.2418, 0.649, 0.5162], ["C", "2i", 0.249, 0.2505, 0.5595], ["C", "2i", 0.2521, 0.1093, 0.5434], ["C", "2i", 0.2528, 0.1272, 0.9466], ["C", "2i", 0.2526, 0.2688, 0.687], ["C", "2i", 0.2542, 0.8848, 0.1399], ["C", "2i", 0.2554, 0.153, 0.8031], ["C", "2i", 0.2589, -0.0089, 0.6575], ["C", "2i", 0.2577, 0.9791, 1.0003], ["C", "2i", 0.2597, 0.0157, 0.7815], ["C", "2i", 0.4851, 0.409, 0.2037], ["H", "2i", 0.0319, 0.585, 0.8581], ["H", "2i", 0.0701, 0.6317, 0.9986], ["H", "2i", 0.0866, 0.761, 0.8357], ["H", "2i", 0.0971, 0.0932, 0.4091], ["H", "2i", 0.1221, 0.8369, 0.1863], ["H", "2i", 0.1158, 0.7008, 0.5889], ["H", "2i", 0.2317, 0.6981, 0.4103], ["H", "2i", 0.2654, 0.881, 0.6477], ["H", "2i", 0.259, 0.9505, 0.2069], ["H", "2i", 0.3189, 0.9672, 0.4047], ["H", "2i", 0.3171, 0.1546, 0.3178], ["H", "2i", 0.3781, 0.7929, 0.1348], ["H", "2i", 0.3735, 0.6705, 0.5258], ["H", "2i", 0.427, 0.521, 0.7893], ["H", "2i", 0.4907, 0.423, 0.0953], ["H", "2i", 0.4611, 0.7069, 0.7567], ["O", "2i", 0.2511, 0.4126, 0.6798], ["O", "2i", 0.263, 0.9099, 0.9016], ["S", "2i", 0.2314, 0.4593, 0.2978], ["S", "2i", 0.2474, 0.2552, 0.037]], "relaxed_in": "r²SCAN+rVV10", "starting_structure": "a measured one from the Crystallography Open Database"}, "values": {"r²SCAN_gap_without_the_coupling_eV": 3.43, "r²SCAN_gap_with_the_coupling_eV": 3.43, "valence_top_at": "zone-boundary point k = (0.5, 0.5, 0)", "conduction_bottom_at": "near k = (−0.17, 0.12, 0.04)", "valence_spin_splitting_meV": 0, "valence_spin_splitting_coefficient_α_eV_Å": 0, "conduction_spin_splitting_meV": 0, "conduction_spin_splitting_coefficient_α_eV_Å": 0}, "ground_state": {"method": "r²SCAN+rVV10", "program": "dft", "energy_above_hull_meV_per_atom": 165, "magnetic_order": "none"}, "notes_on_the_results": {"notes": ["Without the coupling, neither edge is a threefold level that lies clear of the other bands, so no split-off energy is given.", "The remaining notes are on the crystal's structure and ground state.", "Its volume ends 9% smaller than in the measured structure from which it began. The calculation leaves out thermal and zero-point expansion."]}, "run_times": {"this_property": ["r²SCAN single point, 2 runs (70 atoms): 16 s (18 k-points) and 41 s (72 k-points) on 16 vCPUs (Intel Xeon).", "r²SCAN single point with band energies, 3 runs (70 atoms, 18 k-points): from 30 s (bands at 30 k-points) to 36 s (bands at 61 k-points) on 16 vCPUs (Intel Xeon), summing to 99 s.", "r²SCAN+SOC single point with band energies (70 atoms, 18 k-points, with a search for the band edges over many further k-points): 21 s on 16 vCPUs (AMD EPYC).", "Together these used 47 vCPU-minutes."]}}